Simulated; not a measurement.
{"property": "binding energies and charge levels of a defect pair", "host": "monoclinic ZrO₂", "formula": "ZrO2", "space_group": "P2_1/c", "defect": "Nb on a site of Zr next to an interstitial O", "symbol": "Nb_Zr–O_i", "method": "The defects' values and the gaps are calculated by DFT, and not measured. The main ones are the hybrid HSE06's, with PBE0's and r²SCAN's beside them where those were obtained. The program is the DFT code, a plane-wave PAW code, at 420 eV, with one mean-value k-point in each supercell. In every functional the cell is held at r²SCAN's lattice, and the host's sites and the distances between them are r²SCAN's. At each charge r²SCAN relaxed many starts in the small cell (sites, bonds made or broken, spins and random moves), and the best of those in the main cell. HSE06 then relaxed the best few at the charges that might be stable, with further starts where a carrier might settle on one atom. PBE0, whose gap is wider, relaxed HSE06's lowest states again. Charged cells have Kumagai and Oba's correction (Phys. Rev. B 89, 195205), by our own code, with the static permittivity. Band edges are the perfect crystal's in the same functional, a hybrid's from a coarse mesh plus r²SCAN's change to a fine one, and they aren't shifted to the measured gap. As a check of the size, r²SCAN's lowest structures were relaxed again in the large cell. There is no spin–orbit coupling, dispersion term or vibrational energy. Each run's spin is collinear and fixed. Open shells with no net spin were tried only on dangling bonds in a covalent crystal, or where some moments had turned over by themselves. Holes on separate anions were mostly tried only with parallel spins, so their net spin is undecided.", "known_error": "Against 60 measured levels of pairs, most of them in Si and none a deep one in an oxide, this method's HSE06 missed by 0.09 eV on average and by at most 0.42, so close levels or spins may be in the wrong order, and 14 of the 60 came out metastable or at or beyond a band's edge. Against 18 measured binding energies HSE06 missed by 0.21 eV on average and by at most 0.74, nearly always binding too strongly. Other functionals' values weren't checked against measurements. Levels in wide-gap oxides and nitrides are probably less sure, since they move with the share of exact exchange. The large cell moved about 95% of r²SCAN's levels and bindings by 0.09 eV or less, though it tends to move a layered host's further. Searching 61 defects again, with three times the random moves, found a lower state in HSE06 for 5 of them, by 0.2 to 0.5 eV, and at 7 of 183 stable charges.", "definitions": "The two parts are nearest neighbours of their kinds of site, and an interstitial lies beside its partner or on an atom beside it. A binding energy is the separate parts' energy less the pair's, so it's positive where they attract. At a fixed charge the parts share it in the cheapest way that their counted states allow, which may leave a hole (h⁺) or an electron (e⁻) to the crystal. At a given Fermi level each has its own stable charge, and electrons come and go at that level. A neutral defect is the lowest of its neutral state and its charged ones with their carriers given to the crystal, at the band's edge or self-trapped. Each charge has the lowest sites, shape and spin that were found for it, so a level may join states on unlike sites. Levels are thermodynamic. Stable charges, structures and unlabelled values are HSE06's. A level at or just beyond an edge is of a localised state, and may lie inside the real gap, above all where HSE06's is too narrow. Another functional's values are for the same charges, from its own valence band, and may lie outside its own gap. They're left out where no such state was obtained in it, or its lowest isn't counted. A state isn't counted if a carrier has over 30% of its weight spread on the far half of the atoms, so shallow, hydrogen-like levels are missing, and such a donor or acceptor shows as charged across the gap. Nor is one in which the host breaks down at an extreme charge, by joining its anions with more holes than the parts bring or by further atoms leaving their sites, though most that have a milder charge's shape do count, as do most pairs with v_O at +2. Such states weren't searched in full. A state's energy is its cell's less the perfect cell's, with its electrons exchanged at the valence band's top and no reservoir for its atoms. Its nearest atoms are in Å from its middle. An atom's moment is the spin in its share of the cell, which can be a neighbour's dangling bond's. A small v is a vacancy.", "notes_with_values_in_HSE06_unless_they_name_another_method": ["Some of these results are doubtful; see the notes after them."], "band_gap_eV": {"HSE06": 5.21, "PBE0": 5.97, "r2SCAN": 4.16}, "binding_energies": {"at_fixed_charge": [{"reaction": "Nb_Zr(+1) + O_i(+1) → Nb_Zr–O_i(+2)", "binding_eV": {"HSE06": -0.12, "PBE0": -0.12, "r2SCAN": -0.14, "r2SCAN_in_the_large_cell": -0.15}}, {"reaction": "Nb_Zr(+1) + O_i(0) → Nb_Zr–O_i(+1)", "binding_eV": {"HSE06": -0.18, "PBE0": -0.18, "r2SCAN": -0.15, "r2SCAN_in_the_large_cell": -0.16}}, {"reaction": "Nb_Zr(+1) + O_i(-2) → Nb_Zr–O_i(-1)", "binding_eV": {"HSE06": 0.52, "PBE0": 0.52, "r2SCAN": 0.5, "r2SCAN_in_the_large_cell": 0.52}}, {"reaction": "Nb_Zr(0) + O_i(-2) → Nb_Zr–O_i(-2)", "binding_eV": {"HSE06": 0.1, "PBE0": 0.1, "r2SCAN": 0.11, "r2SCAN_in_the_large_cell": 0.12}}, {"reaction": "Nb_Zr(-1) + O_i(-2) → Nb_Zr–O_i(-3)", "binding_eV": {"HSE06": -0.45, "PBE0": -0.45, "r2SCAN": -0.03, "r2SCAN_in_the_large_cell": -0.05}}], "by_fermi_level_in_HSE06": [{"fermi_level": "the host's own trapped hole's", "reaction": "Nb_Zr(+1) + O_i(+2) + e⁻ → Nb_Zr–O_i(+2)", "doubt": "Undecided, since in HSE06 it would move by -0.5 eV with the rearranged states that aren't counted.", "binding_eV": {"HSE06": -0.94}}, {"fermi_level": "mid-gap", "reaction": "Nb_Zr(+1) + O_i(-2) → Nb_Zr–O_i(-1)", "binding_eV": {"HSE06": 0.52}}, {"fermi_level": "the conduction band's bottom", "reaction": "Nb_Zr(-1) + O_i(-2) → Nb_Zr–O_i(-3)", "binding_eV": {"HSE06": -0.45}}], "between_neutral_defects_in_HSE06": {"binding_eV": {"HSE06": 1.14}, "with_their_carriers_in_the_crystal": []}}, "stable_charges_in_HSE06": [2, 1, -1, -2, -3], "charge_transition_levels": [{"transition": "(+2/+1)", "above_valence_band_eV": {"HSE06": 1.01, "PBE0": 1.38, "r2SCAN": 0.33, "r2SCAN_in_the_large_cell": 0.34}, "below_conduction_band_in_HSE06_eV": 4.2}, {"transition": "(+1/-1)", "above_valence_band_eV": {"HSE06": 2.13, "PBE0": 2.51, "r2SCAN": 1.34, "r2SCAN_in_the_large_cell": 1.32}, "below_conduction_band_in_HSE06_eV": 3.08}, {"transition": "(-1/-2)", "above_valence_band_eV": {"HSE06": 4.2, "PBE0": 4.59, "r2SCAN": 3.62, "r2SCAN_in_the_large_cell": 3.63}, "below_conduction_band_in_HSE06_eV": 1.0}, {"transition": "(-2/-3)", "above_valence_band_eV": {"HSE06": 4.99, "PBE0": 5.38, "r2SCAN": 3.85, "r2SCAN_in_the_large_cell": 3.88}, "below_conduction_band_in_HSE06_eV": 0.22}], "levels_of_metastable_charges_between": [{"transition": "(+1/0)", "above_valence_band_eV": {"HSE06": 2.47, "r2SCAN": 1.58}, "below_conduction_band_in_HSE06_eV": 2.74}, {"transition": "(0/-1)", "above_valence_band_eV": {"HSE06": 1.79, "r2SCAN": 1.09}, "below_conduction_band_in_HSE06_eV": 3.42}], "parts_alone": {"Nb_Zr": {"stable_charges_in_HSE06": [1, 0, -1], "charge_transition_levels": [{"transition": "(+1/0)", "above_valence_band_eV": {"HSE06": 3.79, "PBE0": 4.17, "r2SCAN": 3.23, "r2SCAN_in_the_large_cell": 3.22}, "below_conduction_band_in_HSE06_eV": 1.42}, {"transition": "(0/-1)", "above_valence_band_eV": {"HSE06": 4.43, "PBE0": 4.82, "r2SCAN": 3.72, "r2SCAN_in_the_large_cell": 3.72}, "below_conduction_band_in_HSE06_eV": 0.77}]}, "O_i": {"stable_charges_in_HSE06": [2, 0, -2], "charge_transition_levels": [{"transition": "(+2/0)", "above_valence_band_eV": {"HSE06": 0.97, "PBE0": 1.35, "r2SCAN": 0.23, "r2SCAN_in_the_large_cell": 0.24}, "below_conduction_band_in_HSE06_eV": 4.24}, {"transition": "(0/-2)", "above_valence_band_eV": {"HSE06": 2.48, "PBE0": 2.86, "r2SCAN": 1.66, "r2SCAN_in_the_large_cell": 1.66}, "below_conduction_band_in_HSE06_eV": 2.73}], "levels_of_metastable_charges_between": [{"transition": "(+2/+1)", "above_valence_band_eV": {"HSE06": 1.0, "PBE0": 1.39, "r2SCAN": 0.15, "r2SCAN_in_the_large_cell": 0.15}, "below_conduction_band_in_HSE06_eV": 4.21}, {"transition": "(+1/0)", "above_valence_band_eV": {"HSE06": 0.95, "PBE0": 1.32, "r2SCAN": 0.32, "r2SCAN_in_the_large_cell": 0.33}, "below_conduction_band_in_HSE06_eV": 4.26}, {"transition": "(0/-1)", "above_valence_band_eV": {"HSE06": 2.93, "PBE0": 3.31, "r2SCAN": 2.01, "r2SCAN_in_the_large_cell": 2.02}, "below_conduction_band_in_HSE06_eV": 2.28}, {"transition": "(-1/-2)", "above_valence_band_eV": {"HSE06": 2.03, "PBE0": 2.42, "r2SCAN": 1.32, "r2SCAN_in_the_large_cell": 1.31}, "below_conduction_band_in_HSE06_eV": 3.17}]}}, "states": [{"method": "HSE06", "charge": 2, "stable_for_fermi_levels_eV": [0.0, 1.01], "net_spin_μB": 1, "structure": "One Nb lies on a 7-fold site of Zr, with 7 O at 1.91 to 2.20 Å. One O lies between the sites, with 1 O at 1.34 Å and 3 Zr at 2.20 to 2.80 Å. Those two atoms are 3.01 Å apart. Its largest moments, in μB, are 0.55 on O, 0.20 on O and 0.15 on O.", "energy_eV": {"HSE06": -932.632}, "of_which_Kumagai_Oba_correction_eV": 0.418, "nearest_atoms": ["Nb 0.75 1.25 0.39", "O -0.75 -1.25 -0.39", "O -0.97 -0.03 0.11", "O -0.60 2.42 1.06", "O 2.12 2.25 -0.55", "O 1.20 -0.25 1.67", "O 1.70 2.19 1.97", "O -0.18 1.77 -1.41", "O 1.65 -0.32 -0.86", "Zr -2.50 -1.65 0.89", "O -0.78 -2.79 1.24", "O -0.70 -0.68 -2.67", "O -0.24 -3.44 -1.53", "Zr 0.93 -1.90 -2.26", "O -3.37 -0.46 -0.84", "Zr -1.98 0.74 -1.93", "O -3.11 -3.05 -0.59"], "next_state_found": {"method": "HSE06", "higher_by_eV": {"HSE06": 0.18}, "net_spin_μB": 1, "structure": "One O lies between the sites, with 1 O at 1.35 Å, 2 Zr at 2.17 to 2.80 Å and 1 Nb at 2.63 Å. One Nb lies on a 7-fold site of Zr, with 8 O at 1.92 to 2.63 Å. Those two atoms are 2.63 Å apart. Its largest moments, in μB, are 0.55 on O, 0.19 on O and 0.17 on O."}}, {"method": "HSE06", "charge": 1, "stable_for_fermi_levels_eV": [1.01, 2.13], "net_spin_μB": 0, "structure": "One Nb lies on a 7-fold site of Zr, with 7 O at 1.92 to 2.32 Å. One O lies 0.87 Å from a 3-fold site of O, with 1 O at 1.44 Å and 2 Zr at 2.18 Å. Those two atoms are 2.81 Å apart.", "energy_eV": {"HSE06": -931.623}, "of_which_Kumagai_Oba_correction_eV": 0.129, "nearest_atoms": ["O 0.24 0.12 1.38", "Nb -0.24 -0.12 -1.38", "O 0.74 0.89 0.27", "O 0.96 1.21 -2.05", "O 1.34 -1.21 -0.95", "O -0.86 -1.56 -2.62", "O -1.66 0.88 -0.36", "O -1.32 0.88 -2.91", "Zr -0.67 2.10 1.49", "Zr 2.26 -0.60 0.97", "O -1.30 -1.71 -0.07", "O 0.00 1.54 3.48", "O 1.18 -2.24 1.62", "O -2.25 0.93 2.36", "O -1.74 -1.63 2.59", "O 2.90 0.90 2.34", "Zr -1.07 -0.13 4.02"], "next_state_found": {"method": "HSE06", "higher_by_eV": {"HSE06": 0.04}, "net_spin_μB": 0, "structure": "One Nb lies on a 7-fold site of Zr, with 8 O at 2.01 to 2.27 Å. One O lies 0.86 Å from a 3-fold site of O, with 1 O at 1.44 Å, 1 Nb at 2.04 Å and 2 Zr at 2.32 to 2.55 Å. Those two atoms are 2.04 Å apart."}}, {"method": "HSE06", "charge": 0, "stable_for_fermi_levels_eV": null, "net_spin_μB": 1, "structure": "One O lies between the sites, with 4 O at 2.03 to 2.60 Å and 3 Zr at 2.11 to 2.37 Å. One Nb lies on a 7-fold site of Zr, with 7 O at 1.92 to 2.39 Å. Those two atoms are 3.72 Å apart. Its largest moments, in μB, are 0.58 on O and 0.40 on O.", "energy_eV": {"HSE06": -929.154}, "of_which_Kumagai_Oba_correction_eV": 0}, {"method": "HSE06", "charge": -1, "stable_for_fermi_levels_eV": [2.13, 4.2], "net_spin_μB": 0, "structure": "One Nb lies 0.30 Å from a 7-fold site of Zr, with 8 O at 1.93 to 2.54 Å. One O lies between the sites, with 1 Nb at 1.99 Å, 2 Zr at 2.17 to 2.24 Å and 6 O at 2.28 to 2.77 Å. Those two atoms are 1.99 Å apart. Of the host's other atoms, these have drawn together: Zr–O from 3.75 to 2.83 Å.", "energy_eV": {"HSE06": -927.366}, "of_which_Kumagai_Oba_correction_eV": 0.011, "nearest_atoms": ["Nb 0.25 -0.93 0.23", "O -0.25 0.93 -0.23", "O -1.01 -0.29 1.54", "O -1.17 -2.25 -0.08", "O -0.14 -0.80 -1.80", "O 2.03 -0.08 -0.63", "Zr -2.18 1.39 0.65", "Zr 0.79 1.04 -2.21", "O 1.13 -2.51 1.65", "O 1.53 -0.01 1.92", "O -1.35 3.18 0.05", "O 1.60 -2.73 -0.94", "O 1.64 2.57 -0.94", "O -0.86 2.18 -2.63", "O 1.15 2.63 1.71", "O -3.05 -0.05 -0.69"], "next_state_found": {"method": "HSE06", "higher_by_eV": {"HSE06": 0.09}, "net_spin_μB": 0, "structure": "One Nb lies on a 7-fold site of Zr, with 7 O at 1.89 to 2.26 Å. One O lies between the sites, with 3 Zr at 2.09 to 2.18 Å and 5 O at 2.36 to 2.60 Å. Those two atoms are 3.54 Å apart. Of the host's other atoms, these have drawn together: Zr–O from 3.75 to 2.77 Å."}}, {"method": "HSE06", "charge": -2, "stable_for_fermi_levels_eV": [4.2, 4.99], "net_spin_μB": 1, "structure": "One Nb lies on a 7-fold site of Zr, with 8 O at 2.04 to 2.40 Å. One O lies between the sites, with 1 Nb at 2.09 Å, 2 Zr at 2.09 to 2.17 Å and 5 O at 2.33 to 2.59 Å. Those two atoms are 2.09 Å apart. Of the host's other atoms, these have drawn together: Zr–O from 3.75 to 2.85 Å. Its largest moments, in μB, are 0.77 on Nb.", "energy_eV": {"HSE06": -923.162}, "of_which_Kumagai_Oba_correction_eV": 0.173, "nearest_atoms": ["Nb 0.30 -0.97 0.25", "O -0.30 0.97 -0.25", "O -1.03 -0.23 1.61", "O -1.26 -2.28 -0.04", "Zr -2.13 1.35 0.69", "O -0.15 -0.80 -1.83", "Zr 0.73 1.06 -2.16", "O 2.04 -0.01 -0.64", "O 1.53 -0.01 1.98", "O 1.08 -2.57 1.77", "O 1.53 -2.69 -0.87", "O -1.40 3.21 0.10", "O 1.59 2.62 -0.89", "O -0.90 2.23 -2.60", "O 1.10 2.64 1.75", "O -3.10 -0.04 -0.65"], "next_state_found": {"method": "HSE06", "higher_by_eV": {"HSE06": 0.06}, "net_spin_μB": 1, "structure": "One O lies between the sites, with 1 Nb at 2.07 Å, 2 Zr at 2.14 Å and 6 O at 2.34 to 2.65 Å. One Nb lies on a 7-fold site of Zr, with 8 O at 2.07 to 2.45 Å. Those two atoms are 2.07 Å apart. Its largest moments, in μB, are 0.78 on Nb."}}, {"method": "HSE06", "charge": -3, "stable_for_fermi_levels_eV": [4.99, 5.21], "net_spin_μB": 2, "structure": "One O lies between the sites, with 3 Zr at 2.09 to 2.68 Å, 1 Nb at 2.12 Å and 5 O at 2.38 to 2.65 Å. One Nb lies 0.44 Å from a 7-fold site of Zr, with 8 O at 2.12 to 2.67 Å. One O lies between the sites, with 2 Zr at 2.06 to 2.16 Å, 1 Nb at 2.13 Å and 5 O at 2.40 to 2.58 Å. A 3-fold site of O is empty, 1.01 Å from the O, 1.64 Å from the Nb and 1.46 Å from the O. Its largest moments, in μB, are 1.45 on Nb.", "energy_eV": {"HSE06": -918.174}, "of_which_Kumagai_Oba_correction_eV": 0.478, "nearest_atoms": ["O -0.03 -0.88 0.87", "Nb -1.06 0.71 -0.08", "O 0.81 0.33 -1.03", "Zr 1.34 -1.59 -0.54", "Zr 1.00 0.42 2.19", "O -0.34 2.59 -0.73", "O -0.57 1.65 1.80", "Zr 1.77 0.45 -2.96", "O -2.08 -0.63 -1.54", "O -0.29 -0.79 3.24", "O 0.86 -1.39 -2.71", "O -2.62 -0.65 1.17", "O 2.59 -0.59 1.17", "O 3.13 -0.61 -1.46", "O 2.64 2.02 -1.71", "O -3.05 2.06 0.99", "O -0.26 -2.86 -0.88", "O -2.66 2.03 -1.76", "Zr -1.76 -2.05 2.55", "O 0.14 1.62 -3.42", "O 2.15 2.06 0.94", "O -0.66 -3.60 1.83"], "next_state_found": {"method": "HSE06", "higher_by_eV": {"HSE06": 0.31}, "net_spin_μB": 0, "structure": "One O lies between the sites, with 4 Zr at 2.06 to 2.74 Å, 1 Nb at 2.17 Å and 7 O at 2.31 to 2.66 Å. One Nb lies 0.50 Å from a 7-fold site of Zr, with 7 O at 2.00 to 2.56 Å and 1 Zr at 2.63 Å. One O lies between the sites, with 1 Nb at 2.13 Å, 3 Zr at 2.13 to 2.30 Å and 5 O at 2.31 to 2.76 Å. A 3-fold site of O is empty, 1.10 Å from the O, 1.68 Å from the Nb and 1.26 Å from the O."}}, {"method": "HSE06", "charge": -4, "stable_for_fermi_levels_eV": null, "net_spin_μB": 1, "structure": "One O lies between the sites, with 4 Zr at 2.05 to 2.70 Å, 1 Nb at 2.16 Å and 7 O at 2.34 to 2.64 Å. One Nb lies 0.47 Å from a 7-fold site of Zr, with 7 O at 2.07 to 2.54 Å and 1 Zr at 2.60 Å. One O lies between the sites, with 3 Zr at 2.10 to 2.29 Å, 1 Nb at 2.20 Å and 4 O at 2.34 to 2.54 Å. A 3-fold site of O is empty, 1.12 Å from the O, 1.71 Å from the Nb and 1.28 Å from the O. Its largest moments, in μB, are 0.72 on Nb.", "energy_eV": {"HSE06": -912.765}, "of_which_Kumagai_Oba_correction_eV": 0.924}, {"method": "HSE06", "charge": -5, "stable_for_fermi_levels_eV": null, "net_spin_μB": 0, "structure": "One O lies between the sites, with 3 Zr at 2.06 to 2.23 Å and 5 O at 2.40 to 2.61 Å. One O lies between the sites, with 3 Zr at 2.06 to 2.47 Å, 4 O at 2.38 to 2.60 Å and 1 Nb at 2.59 Å. One Nb lies 0.39 Å from a 7-fold site of Zr, with 7 O at 2.09 to 2.59 Å. A 3-fold site of O is empty, 1.39 Å from the O, 1.12 Å from the O and 2.53 Å from the Nb. Of the host's other atoms, these have drawn together: Zr–Zr from 3.94 to 3.30 Å.", "energy_eV": {"HSE06": -907.114}, "of_which_Kumagai_Oba_correction_eV": 1.366}], "search": {"charges_tried": [-5, -4, -3, -2, -1, 0, 1, 2], "r2SCAN_relaxations_in_the_small_cell": 530, "r2SCAN_relaxations_in_the_main_cell": 64, "HSE06_relaxations": 43}, "host_crystal": {"lattice": "relaxed in r²SCAN", "primitive_cell_Å": ["5.1540 0.0000 -0.0098", "0.0000 5.2256 0.0000", "-0.8618 0.0000 5.2606"], "atoms_Å": ["Zr 0.9036 0.2201 1.5249", "Zr 3.3885 5.0055 3.7259", "Zr 3.8195 2.8328 1.0956", "Zr 0.4727 2.3927 4.1552", "O -0.1904 3.8812 2.7459", "O 4.4826 1.3444 2.5049", "O 4.0516 1.2684 5.1352", "O 0.2405 3.9572 0.1156", "O 1.6574 0.8734 3.4432", "O 2.6348 4.3522 1.8076", "O 2.2039 3.4861 4.4379", "O 2.0883 1.7394 0.8129"], "static_permittivity_in_r2SCAN_xx_yy_zz": [22.5, 21.0, 16.8], "supercells": {"small": {"atoms": 72, "nearest_image_Å": 9.6}, "main": {"atoms": 144, "nearest_image_Å": 12.5, "matrix": [[-1, -2, -1], [1, -2, 1], [-2, 1, 1]], "k_point": [0.23, -0.23, 0.208]}, "large": {"atoms": 288, "nearest_image_Å": 16}}}, "notes_on_the_results": {"notes_with_values_in_HSE06_unless_they_name_another_method": ["Nb_Zr–O_i(+1) was, in r²SCAN, 0.22 eV lower with its parts further apart, which isn't counted.", "Nb_Zr–O_i(-3) was, in HSE06, 0.38 eV lower with its parts further apart, which isn't counted.", "Nb_Zr–O_i(-3) has more of the host's atoms off their sites than at -1, so its further carriers may be held by the rearranged host as much as by the defect.", "Nb_Zr(+3) has a state in which atoms of the host have joined or left their sites to take the further holes, which isn't counted. It would lie under the less positive charges for a Fermi level below 0.44 eV.", "In HSE06 the host traps a hole by itself, 0.17 eV from the band's edge, so a further one that a defect holds no more than 0.05 eV deeper isn't counted."]}, "run_times": ["search of many r²SCAN relaxations, four at a time, in the small cell, 12 runs (72 to 73 atoms): 724 to 3,180 s each on 16 vCPUs (AMD EPYC).", "r²SCAN relaxation, in the main cell, 65 runs: 39 to 279 s each on 8 vCPUs (AMD EPYC, Intel Xeon).", "HSE06 band edges, in the primitive cell (12 atoms): 15 s on 32 vCPUs (AMD EPYC).", "r²SCAN band edges, in the primitive cell, 2 runs (12 atoms): 4 to 33 s each on 32 vCPUs (AMD EPYC).", "HSE06 relaxation, in the main cell, 44 runs: 6 to 25 s each on one H100.", "r²SCAN relaxation, in the large cell, 6 runs: 4 to 11 s each on one H100.", "PBE0 relaxation, in the main cell, 6 runs: 6 to 12 s each on one H100.", "PBE0 band edges, in the primitive cell (12 atoms): 13 s on 32 vCPUs (AMD EPYC)."]}